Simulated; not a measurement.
{"material": "amorphous SiO₂/largely crystalline HfO₂ with an oxide layer of Bi, at 10.9×10¹⁴ cations/cm²", "family": "thinner and thicker dipole layers between amorphous silica and largely crystalline hafnia", "design": {"dopant": "Bi", "codopant": null, "share": 50, "cations": 12}, "added_cations_1e14_per_cm2": {"Bi": 10.88}, "method": "Learned potentials made this structure. NEP89 quenched the two films, and PET-MAD relaxed them, and then, with every mass set to 25 u, melted the middle of the stack at 5000 K, held it at 3200 K for 4.5 ps, cooled it to 1400 K in 9 ps and then to 100 K, and relaxed it. r²SCAN at 500 eV (PAW, Γ point, dipole correction) then relaxed it for up to 12 steps, towards 0.12 eV/Å. Atoms tagged 0 stayed where the potentials put them, and those tagged 2 moved as one body. The undoped stacks' and crystalline oxides' values were calculated beforehand in the DFT code, with the same PAW files. A threshold shift is the vacuum step of a blank, which is the same stack with a layer of HfO₂, less this stack's. The blank's layer has as many cations as this one. What HSE06 adds to the blank is taken from a blank with eight. No cell was tested for whether bonds still join the silica to the hafnia.", "check_against_measurements": "At this dose the method failed its check. With La, Al and Y, mean shifts from the blank were 0.37 V off, where predicting no shift gives 0.29, though the three came out in the measured order. From the stack with no layer, which wasn't the check's zero, they were 0.20 V off. The measured values were interpolated or scaled from other doses, and the other elements and quantities are unchecked at this one. No measured shift was compared for Bi.", "limits": "There is no silicon channel, gate metal or fixed charge, and the layer was put at the interface by hand. The potentials have no explicit long-range electrostatics. PET-MAD's energies favour large dipoles more than r²SCAN's do, so it probably exaggerates differences between layers. The slab's free faces can set its gap. The melt's height is fixed by an assumed volume for each oxide, which the added thickness mostly repeats.", "note": "This is one small glass. Its step scatters from glass to glass by 0.6 to 1.2 V, depending on the layer, so only the mean of many is a prediction. A state's shares are as the DFT code divides it among the atoms, and another division would give other shares.", "zero_of_the_shifts": "The blank only adds HfO₂ to HfO₂, which should shift nothing, yet its vacuum step lies 0.41 ± 0.05 V from that of the stack with no layer, for an unknown cause. So the zero of these shifts is unsure by about that much, and those from the blank were mostly more negative than the measured ones.", "threshold_shift_of_all_cells_V": {"mean": -0.987, "standard_error": 0.062, "cells": 127, "mean_from_the_stack_with_no_layer": -0.577}, "r2SCAN": {"vacuum_step_hafnia_less_silica_eV": -0.444, "slab_gap_eV": 2.656, "highest_filled_state_shares": {"O": 0.92, "Si": 0.0, "Hf": 0.03, "Bi": 0.05}, "lowest_empty_state_shares": {"O": 0.45, "Si": 0.01, "Hf": 0.04, "Bi": 0.5}, "threshold_shift_V": -1.312, "largest_force_left_eV_per_angstrom": 0.099, "dopants": {"Bi": {"effective_coordination_number": 4.31, "oxygen_bond_angstrom": 2.242, "share_of_its_oxygens_on_Si": 0.54, "share_of_its_oxygens_on_Hf": 0.4}}, "Si_O_Si_bridges": 39, "oxygens_on_one_Si": 18, "O_O_bonds": 0}, "structure_from_the_learned_potentials": {"cell_angstrom": [10.5, 10.5, 31.0], "elements": "O O O O O O O O O Si O O Si Si O Si Si Si O O O O O O O Si O O O O O Si O O O O O O O O O O Si Si Si O Si O O O Si O O O Si Si O O Si Si Si O Si O Si Si O O Si O Si Si O Hf O O Hf Hf Hf O O Hf Hf O O O O Hf O O O O Hf Hf Hf Hf Hf O O O O Hf Hf O O O Hf O Hf O O O Hf Hf O O Hf O O Hf O Hf O O O Hf Hf O O O O O O Hf O O O O O O O O O O O Bi Bi O O O O Bi Bi O Bi Bi O Bi O O O Bi O Bi O O Bi O O Bi O Bi O O", "tags": "011011101101010001010010001001110010000111001101111111010001000001001111211122121221111211221111112221122222122211212222221212211111221222121111111111111111111111111111111111", "positions_angstrom": [[2.528, 2.356, 7.699], [4.047, 0.272, 9.536], [9.552, 0.107, 10.574], [9.384, 2.866, 5.426], [3.424, 5.633, 15.782], [4.268, 3.355, 14.871], [0.488, 3.233, 17.758], [5.701, 1.542, 8.084], [5.446, 2.071, 10.73], [1.69, 7.587, 9.905], [9.777, 0.232, 5.696], [1.788, 6.269, 10.855], [1.121, 2.605, 8.473], [3.94, 9.876, 15.983], [4.651, 5.591, 5.156], [5.046, 5.304, 8.311], [5.757, 1.38, 6.472], [10.381, 9.753, 9.474], [10.267, 6.33, 7.512], [9.755, 4.093, 12.242], [6.161, 8.542, 7.814], [0.676, 4.146, 8.316], [8.008, 8.881, 11.777], [8.3, 8.687, 6.144], [2.06, 7.514, 8.297], [2.782, 2.344, 6.08], [5.356, 8.78, 10.495], [6.246, 7.569, 5.371], [6.214, 5.723, 7.279], [0.187, 8.233, 10.004], [1.361, 10.433, 9.279], [8.746, 4.803, 11.183], [2.756, 3.814, 5.393], [6.211, 10.37, 5.997], [6.959, 0.216, 10.016], [10.495, 1.789, 7.632], [9.468, 9.701, 8.15], [2.093, 6.323, 5.987], [4.251, 1.66, 5.858], [2.688, 8.714, 10.56], [1.167, 2.407, 10.049], [7.16, 7.135, 9.947], [6.706, 8.83, 6.317], [8.045, 3.649, 6.013], [2.145, 5.619, 12.344], [5.324, 3.996, 12.313], [3.29, 5.213, 5.975], [8.38, 6.186, 12.0], [2.517, 0.605, 11.701], [4.71, 6.71, 9.067], [5.909, 3.622, 10.865], [5.402, 4.273, 9.48], [8.007, 0.888, 12.495], [5.482, 10.035, 16.552], [1.117, 7.121, 7.026], [8.048, 10.426, 11.201], [1.428, 1.684, 5.432], [7.371, 4.934, 5.184], [9.78, 4.975, 8.278], [2.669, 10.357, 10.274], [6.162, 5.963, 5.674], [6.855, 2.518, 6.036], [9.676, 9.382, 6.58], [8.59, 4.231, 7.453], [10.389, 1.69, 6.0], [5.831, 7.862, 9.272], [3.717, 4.89, 7.505], [0.492, 8.458, 6.334], [7.367, 7.408, 11.545], [9.378, 5.254, 9.796], [5.541, 0.93, 9.57], [9.68, 2.999, 16.754], [3.558, 9.093, 25.844], [7.409, 5.705, 16.936], [1.536, 4.822, 19.923], [3.759, 8.596, 14.998], [1.809, 2.692, 25.413], [1.809, 7.941, 25.411], [1.701, 6.272, 21.477], [7.06, 6.652, 25.78], [7.127, 0.321, 22.131], [3.558, 5.277, 24.313], [5.309, 7.94, 25.412], [0.448, 7.111, 19.458], [5.075, 5.371, 19.742], [6.348, 1.853, 14.722], [8.922, 6.742, 17.78], [0.062, 0.027, 24.312], [5.582, 10.189, 13.275], [6.508, 3.015, 21.718], [0.056, 3.842, 25.837], [5.307, 9.407, 24.024], [10.35, 5.366, 18.583], [5.345, 1.212, 21.566], [5.24, 4.621, 21.528], [8.502, 3.83, 21.446], [4.376, 5.589, 17.922], [7.205, 5.445, 22.145], [0.06, 6.653, 25.78], [3.56, 1.402, 25.786], [1.809, 4.156, 24.022], [1.943, 8.657, 18.763], [1.87, 9.531, 21.723], [8.811, 9.411, 24.02], [1.811, 1.43, 23.832], [8.812, 6.682, 23.825], [8.809, 2.69, 25.406], [0.06, 9.094, 25.837], [9.03, 0.89, 21.508], [7.056, 3.841, 25.833], [5.305, 1.428, 23.826], [7.06, 1.401, 25.776], [9.105, 6.877, 21.741], [9.24, 8.553, 18.771], [5.309, 6.679, 23.828], [1.736, 10.263, 19.931], [5.307, 2.691, 25.407], [8.808, 4.159, 24.018], [8.814, 1.431, 23.824], [0.058, 5.276, 24.311], [1.811, 6.678, 23.828], [7.059, 0.025, 24.311], [8.291, 8.067, 20.473], [3.559, 3.844, 25.839], [0.12, 10.447, 22.212], [7.058, 5.276, 24.311], [3.559, 0.026, 24.317], [10.446, 5.332, 22.2], [5.85, 4.357, 17.001], [0.375, 8.931, 17.64], [7.604, 5.741, 15.032], [3.632, 0.049, 22.147], [1.812, 9.405, 24.02], [8.81, 7.943, 25.408], [9.165, 0.02, 19.62], [3.558, 6.651, 25.783], [0.059, 1.402, 25.783], [5.306, 4.158, 24.017], [8.301, 2.377, 20.056], [7.059, 9.092, 25.836], [4.112, 2.894, 20.941], [3.448, 5.362, 22.164], [3.3, 3.675, 17.91], [7.586, 9.293, 17.896], [0.796, 5.574, 16.65], [9.668, 5.286, 14.181], [5.162, 2.335, 16.544], [2.674, 7.913, 20.728], [1.184, 6.164, 13.554], [9.06, 1.534, 16.758], [5.854, 6.903, 17.425], [4.496, 1.688, 13.351], [2.05, 7.287, 15.81], [2.16, 3.981, 12.347], [7.724, 1.111, 18.465], [4.403, 8.479, 12.416], [8.733, 4.172, 17.409], [5.594, 9.018, 18.493], [3.101, 9.663, 17.364], [3.606, 0.819, 15.265], [3.627, 6.187, 12.742], [0.892, 2.307, 12.032], [6.134, 7.205, 12.593], [2.019, 3.857, 16.081], [8.995, 5.255, 20.127], [5.632, 0.469, 19.724], [7.359, 0.059, 14.341], [9.962, 2.611, 21.847], [10.115, 3.386, 15.206], [5.153, 5.302, 14.054], [2.967, 7.047, 17.913], [2.296, 2.838, 19.778], [7.513, 3.816, 10.897], [0.377, 7.866, 21.952]]}, "structure_after_r2SCAN": {"cell_angstrom": [10.5, 10.5, 31.0], "elements": "O O O O O O O O O Si O O Si Si O Si Si Si O O O O O O O Si O O O O O Si O O O O O O O O O O Si Si Si O Si O O O Si O O O Si Si O O Si Si Si O Si O Si Si O O Si O Si Si O Hf O O Hf Hf Hf O O Hf Hf O O O O Hf O O O O Hf Hf Hf Hf Hf O O O O Hf Hf O O O Hf O Hf O O O Hf Hf O O Hf O O Hf O Hf O O O Hf Hf O O O O O O Hf O O O O O O O O O O O Bi Bi O O O O Bi Bi O Bi Bi O Bi O O O Bi O Bi O O Bi O O Bi O Bi O O", "tags": "011011101101010001010010001001110010000111001101111111010001000001001111211122121221111211221111112221122222122211212222221212211111221222121111111111111111111111111111111111", "positions_angstrom": [[2.528, 2.356, 7.699], [4.052, 0.302, 9.556], [9.59, 0.149, 10.557], [9.384, 2.866, 5.426], [3.32, 5.695, 15.558], [4.204, 3.409, 14.72], [0.448, 3.314, 17.474], [5.701, 1.542, 8.084], [5.508, 2.078, 10.706], [1.682, 7.604, 9.891], [9.777, 0.232, 5.696], [1.754, 6.25, 10.771], [1.121, 2.605, 8.473], [3.872, 9.944, 15.73], [4.651, 5.591, 5.156], [5.046, 5.304, 8.311], [5.757, 1.38, 6.472], [10.398, 9.775, 9.461], [10.267, 6.33, 7.512], [9.818, 4.157, 12.201], [6.161, 8.542, 7.814], [0.676, 4.146, 8.316], [8.051, 8.9, 11.716], [8.3, 8.687, 6.144], [2.06, 7.514, 8.297], [2.782, 2.344, 6.08], [5.372, 8.819, 10.445], [6.246, 7.569, 5.371], [6.214, 5.723, 7.279], [0.187, 8.261, 10.005], [1.379, 10.435, 9.227], [8.784, 4.834, 11.157], [2.756, 3.814, 5.393], [6.211, 10.37, 5.997], [7.002, 0.225, 9.976], [10.495, 1.789, 7.632], [9.468, 9.701, 8.15], [2.093, 6.323, 5.987], [4.251, 1.66, 5.858], [2.678, 8.732, 10.546], [1.117, 2.382, 10.042], [7.143, 7.124, 9.933], [6.706, 8.83, 6.317], [8.045, 3.649, 6.013], [2.21, 5.58, 12.214], [5.424, 4.026, 12.256], [3.29, 5.213, 5.975], [8.387, 6.208, 11.965], [2.484, 0.627, 11.677], [4.702, 6.706, 9.065], [5.991, 3.622, 10.816], [5.445, 4.264, 9.446], [8.023, 0.916, 12.463], [5.412, 10.111, 16.283], [1.117, 7.121, 7.026], [8.081, 10.455, 11.175], [1.428, 1.684, 5.432], [7.371, 4.934, 5.184], [9.78, 4.975, 8.278], [2.659, 10.375, 10.256], [6.162, 5.963, 5.674], [6.855, 2.518, 6.036], [9.676, 9.382, 6.58], [8.59, 4.231, 7.453], [10.389, 1.69, 6.0], [5.826, 7.858, 9.259], [3.717, 4.89, 7.505], [0.492, 8.458, 6.334], [7.383, 7.438, 11.517], [9.394, 5.316, 9.775], [5.566, 0.916, 9.565], [9.643, 3.036, 16.49], [3.451, 9.188, 25.462], [7.318, 5.706, 16.726], [1.447, 4.937, 19.585], [3.716, 8.623, 14.796], [1.702, 2.788, 25.032], [1.703, 8.037, 25.029], [1.593, 6.386, 21.157], [6.954, 6.748, 25.398], [7.018, 0.407, 21.764], [3.451, 5.373, 23.931], [5.202, 8.036, 25.03], [0.326, 7.216, 19.116], [4.983, 5.53, 19.456], [6.298, 1.917, 14.631], [8.852, 6.817, 17.398], [-0.044, 0.123, 23.931], [5.579, 10.25, 13.166], [6.419, 3.107, 21.351], [-0.05, 3.938, 25.455], [5.201, 9.503, 23.642], [10.284, 5.45, 18.256], [5.256, 1.308, 21.21], [5.142, 4.719, 21.212], [8.413, 3.938, 21.08], [4.263, 5.678, 17.652], [7.109, 5.544, 21.766], [-0.047, 6.749, 25.398], [3.454, 1.498, 25.404], [1.703, 4.252, 23.64], [1.844, 8.766, 18.435], [1.76, 9.649, 21.37], [8.704, 9.507, 23.638], [1.704, 1.526, 23.45], [8.706, 6.778, 23.444], [8.702, 2.786, 25.025], [-0.047, 9.19, 25.456], [8.925, 1.004, 21.171], [6.949, 3.936, 25.451], [5.199, 1.524, 23.444], [6.953, 1.497, 25.395], [8.988, 6.988, 21.366], [9.162, 8.624, 18.399], [5.202, 6.775, 23.446], [1.597, 10.376, 19.578], [5.2, 2.787, 25.025], [8.702, 4.255, 23.637], [8.708, 1.527, 23.442], [-0.048, 5.372, 23.93], [1.705, 6.774, 23.446], [6.952, 0.12, 23.929], [8.126, 8.099, 20.046], [3.452, 3.939, 25.457], [0.002, 10.548, 21.837], [6.951, 5.372, 23.93], [3.452, 0.121, 23.935], [10.318, 5.436, 21.808], [5.757, 4.371, 16.856], [0.299, 9.004, 17.256], [7.523, 5.61, 14.831], [3.535, 0.158, 21.762], [1.705, 9.501, 23.638], [8.704, 8.039, 25.026], [9.043, 0.081, 19.284], [3.452, 6.747, 25.402], [-0.047, 1.497, 25.401], [5.2, 4.253, 23.635], [8.211, 2.474, 19.694], [6.953, 9.188, 25.455], [4.017, 2.997, 20.583], [3.331, 5.448, 21.796], [3.19, 3.754, 17.635], [7.536, 9.378, 17.486], [0.669, 5.639, 16.288], [9.674, 5.41, 14.119], [5.045, 2.378, 16.414], [2.554, 8.025, 20.398], [1.287, 6.09, 13.461], [9.074, 1.552, 16.477], [5.749, 6.949, 17.072], [4.492, 1.752, 13.188], [1.947, 7.357, 15.524], [2.242, 3.944, 12.218], [7.657, 1.197, 18.131], [4.418, 8.519, 12.374], [8.667, 4.182, 17.145], [5.584, 9.069, 18.206], [3.052, 9.758, 17.117], [3.489, 0.857, 15.0], [3.69, 6.184, 12.513], [0.877, 2.327, 12.036], [6.17, 7.272, 12.588], [1.993, 3.916, 15.76], [8.885, 5.343, 19.734], [5.579, 0.561, 19.356], [7.315, 0.111, 14.316], [9.885, 2.72, 21.468], [10.044, 3.442, 14.941], [5.161, 5.355, 13.936], [2.844, 7.125, 17.633], [2.152, 2.93, 19.493], [7.593, 3.807, 10.834], [0.246, 7.98, 21.589]]}, "run_times": ["melt and quench of 2 cells with the learned potential PET-MAD, 64 runs (174 atoms): 2,103 to 5,799 s each on 4 vCPUs (AMD EPYC, Intel Xeon).", "r²SCAN relaxation, 127 runs (174 atoms): 125 to 728 s each on 16 vCPUs (AMD EPYC, Intel Xeon).", "HSE06 single point, 4 runs (174 atoms): 515 to 901 s each on 16 vCPUs (AMD EPYC)."]}